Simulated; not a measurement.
{"formula": "Ca(OH)2", "space_group": "C2/c", "property": "Seebeck coefficient against doping and temperature", "of": {"carriers": "holes"}, "method": {"name": "Boltzmann equation at a constant relaxation time, on r²SCAN's bands with spin–orbit coupling", "program": "The DFT code and BoltzTraP2 26.3.1", "known_error": "In our only tests with gaps over 1 eV in r²SCAN, on three oxides and TiCoSb, whose gaps reach 2.2 eV, it fell short of all 14 measured coefficients, typically by a third."}, "notes": ["BoltzTraP2 interpolated the bands from 157 k-points that symmetry leaves distinct, and misses further points near the edges by about 1 meV.", "Each mass is that of one parabolic band with as many holes and the same conductivity or Seebeck coefficient.", "The values without an axis are for grains of all orientations side by side. In so low a symmetry the axes are the conductivity's principal ones, which are found anew at each doping and temperature.", "While one sign of carrier conducts, the coefficient depends on how the relaxation time changes with energy, and not on its length. The second set of values has scattering in proportion to the density of states, which in doped crystals missed measurements by more, nearly always falling short, and sometimes had the wrong sign.", "Doping only moves the Fermi level in the static crystal's bands, which is crude at 10²¹ per cm³. Phonon drag and polarons are left out, and whether the crystal can be so doped or so heated isn't calculated.", "The remaining notes are on the crystal's structure and ground state.", "The gap in r²SCAN is typically 20 to 30% too narrow, by our tests."], "caution": "Some of these results are doubtful; see the notes after them.", "structure": {"cell": {"a": 9.551, "b": 7.06, "c": 6.177, "beta": 111.8}, "sites": [["Ca", "8f", 0.183, 0.1305, 0.2169], ["O", "8f", 0.0994, 0.171, 0.527], ["O", "8f", 0.1576, 0.4097, 0.9974], ["H", "8f", 0.0418, 0.2512, 0.5905], ["H", "8f", 0.0824, 0.4954, 0.4253]], "relaxed_in": "r²SCAN", "starting_structure": "a calculated one from the Open Quantum Materials Database"}, "values": {"net_doping_per_cm3": [1e+18, 1e+19, 1e+20, 1e+21], "seebeck_coefficient_microvolt_per_K": {"300 K": [665, 467, 276, 127], "600 K": [790, 592, 395, 210], "900 K": [848, 650, 452, 258]}, "seebeck_coefficient_with_scattering_by_density_of_states_microvolt_per_K": {"300 K": [573, 376, 185, 28], "600 K": [694, 496, 299, 115], "900 K": [765, 567, 369, 178]}, "seebeck_coefficient_by_axis_microvolt_per_K": {"best conducting": {"300 K": [656, 458, 266, 108], "600 K": [767, 568, 371, 184], "900 K": [823, 625, 427, 233]}, "second": {"300 K": [712, 515, 328, 189], "600 K": [845, 647, 449, 257], "900 K": [886, 687, 489, 291]}, "third": {"300 K": [675, 478, 289, 162], "600 K": [828, 630, 434, 249], "900 K": [884, 685, 487, 292]}}, "conductivity_over_relaxation_time_1e18_per_ohm_m_s": {"300 K": [0.0096, 0.096, 0.92, 6.6], "600 K": [0.0051, 0.051, 0.5, 4.4], "900 K": [0.0034, 0.034, 0.34, 3.2]}, "conductivity_over_relaxation_time_by_axis_1e18_per_ohm_m_s": {"best conducting": {"300 K": [0.022, 0.22, 2.1, 14], "600 K": [0.01, 0.1, 1.0, 8.4], "900 K": [0.0062, 0.061, 0.61, 5.5]}, "second": {"300 K": [0.0034, 0.034, 0.33, 3.1], "600 K": [0.0029, 0.029, 0.29, 2.8], "900 K": [0.0024, 0.024, 0.24, 2.3]}, "third": {"300 K": [0.0033, 0.033, 0.31, 2.4], "600 K": [0.0022, 0.022, 0.22, 2.0], "900 K": [0.0017, 0.017, 0.17, 1.7]}}, "fermi_level_below_the_valence_band_top_eV": {"300 K": [-0.13, -0.07, -0.01, 0.07], "600 K": [-0.35, -0.23, -0.11, 0.01], "900 K": [-0.6, -0.42, -0.24, -0.06]}, "conductivity_mass_in_electron_masses": {"300 K": [2.9, 2.9, 3.1, 4.2], "600 K": [5.5, 5.5, 5.6, 6.4], "900 K": [8.2, 8.2, 8.3, 8.9]}, "seebeck_mass_in_electron_masses": {"300 K": [3.8, 3.8, 3.9, 4.8], "600 K": [5.0, 5.0, 5.0, 5.2], "900 K": [5.2, 5.2, 5.2, 5.2]}, "highest_power_factor_over_relaxation_time_1e10_W_per_m_K2_s": {"300 K": 11, "600 K": 19, "900 K": 21}, "doping_at_that_power_factor_per_cm3": {"300 K": 9e+20, "600 K": 1e+21, "900 K": 1e+21}, "seebeck_coefficient_at_that_power_factor_microvolt_per_K": {"300 K": 130, "600 K": 210, "900 K": 258}, "gap_of_these_bands_eV": 5.14}, "ground_state": {"method": "r²SCAN", "program": "dft", "energy_above_hull_meV_per_atom": 20, "magnetic_order": "none"}, "notes_on_the_results": {"notes": ["The bands have a gap of 5.14 eV, against a gap of 5.14 eV without spin–orbit coupling.", "Within 0.3 eV of their top, the valence bands have maxima at Γ (one valley), at the zone-boundary point k = (0.5, 0.5, 0) (2 valleys, 0.13 eV lower), at the zone-boundary point k = (0, 0, 0.5) (one valley, 0.17 eV lower) and at a point near k = (0, 0.56, 0) (2 valleys, 0.28 eV lower). Here k is in the reciprocal axes of the conventional cell. Valleys with a barrier of under 15 meV between them count as one.", "The highest power factor is sought among the dopings of 10¹⁷ to 10²¹ per cm³ that give the coefficient the carriers' own sign, and leave the Fermi level within 0.5 eV of the gap. At 600 and 900 K it is still rising at one of those limits.", "The remaining notes are on the crystal's structure and ground state.", "The crystal lies 20 meV per atom above another structure of this formula, a measured one (COD 1001769) in space group P-3m1."]}, "run_times": {"this_property": ["r²SCAN+SOC single point with band energies, 3 runs (20 atoms, 48 k-points): from 20 s (bands at 40 k-points) to 42 s (bands at 59 k-points) on 16 vCPUs (Intel Xeon), summing to 91 s.", "BoltzTraP2, band interpolation and Boltzmann transport (20 atoms, 13 bands, 157 irreducible k-points): 7 s on 4 vCPUs (Intel Xeon).", "BoltzTraP2, band interpolation and search for valleys (20 atoms, 13 bands, 157 irreducible k-points): 2 s on 4 vCPUs (Intel Xeon).", "Together these used 25 vCPU-minutes."]}}